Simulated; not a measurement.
{"defect": "interstitial O", "place": "3.7 Å into the amorphous HfO₂ from interface 2, monolayer WS₂ over amorphous HfO₂", "stack": "amorphous HfO₂ on monolayer WS₂", "series": ["interstitial O in a stack of amorphous HfO₂ on monolayer WS₂, by its depth at interface 1, monolayer WS₂ under amorphous HfO₂"], "model": "The clean cell has 198 atoms and is 12.7 × 11.0 Å in the plane. It repeats 6 Å of monolayer WS₂ and 13 Å of amorphous HfO₂, with no vacuum. The periodic stack alternates unstrained monolayer WS₂ with amorphous HfO₂, whose outermost O atoms are 11 Å apart, across van der Waals gaps. One S atom has a weak bond of 2.9 Å to an exposed Hf. The oxide's faces have 2.9 hydroxyl groups per nm². The oxide was melted and quenched alone, between flat walls, on the learned potential NEP89, and then annealed on the learned potential PET-MAD, while a restraint kept the film from polarising along the normal. This one was chosen from 8 that r²SCAN+rVV10 relaxed, by their energies, gaps, built-in fields and odd coordinations. It was made with Mo, of which W then replaced all. r²SCAN+rVV10 aged it by keeping whichever of 294 local disturbances lowered it without ordering the glass further, and relaxed its atoms and its period. It is one model of many possible local structures.", "method": "Plane-wave PAW DFT in our DFT code, with waves that fade out about a cutoff of 510 eV and end at 561, the one k-point (¼, ¼, ¼) and 0.01 eV of Gaussian smearing. The meta-GGA r²SCAN and the screened hybrid HSE06 each relaxed all the atoms, at a fixed lattice. In this stack r²SCAN has rVV10 and HSE06 has D3(BJ), and the others have no dispersion. In the model that corrects for periodic images, the sheet has its bulk crystal's permittivities over one layer's spacing, and a further 0.6 Å of vacuum, with smoothed edges, parts it from the insulator on each side. That width was fitted to the far atoms' potentials in 58 charged states of such stacks with glasses, and in five with h-BN. The learned potential PET-MAD, which knows no charge, relaxed 158 starts near this site and proposed 32 forms. Rough neutral single points, and then the relaxed states' orbitals, suggested which charges could be stable with the Fermi level between about -1.3 and 3.7 eV on HSE06's scale below. No charge past ±4 was tried, nor past ±2 in a cell that differs from the clean one only by an O atom or an added H. r²SCAN relaxed the likeliest forms, and some that were built by rule, with the charge +1, 0, −1 or −2. In each charge that it held, it also relaxed any new form among the lowest two that another learned potential found from those forms and 32 or more distortions. That search had two rounds, whose starts and forms are counted together, repeats included. The second had more and other distortions, and handed up to twice as many forms to r²SCAN. HSE06 relaxed the lowest of them and further starts, with the charge +1, 0, −1 or −2. Each charge's lowest state was then solved again, in every functional, with a free spin and a search for lower electronic states. A charge counts only if it stays at the defect. Its periodic images are removed by this study's own solution of Komsa and Pasquarello's model, with a Gaussian charge and a fitted dipole between layers of calculated permittivity, lined up at the far atoms. As a check, HSE06 relaxed each state again in a cell of twice the area, without that search. A layer's band edges are calculated apart, in the same functional on a k-mesh, and lined up by the potential at its inner atoms. They are the bulk material's, and lack a thin layer's confinement, though a monolayer's are those of the lone sheet. A crystal's have r²SCAN's shift from spin–orbit coupling, which nothing else has, and a glass's lie in the tails of its bands. No energy has vibrations or temperature.", "known_errors": "Against 10 measured levels of dangling bonds at Si and SiC under SiO₂, HSE06 was 0.58 eV off on average (28% of the gap). That failed our check, as it did no better between like cases than predicting no change. On Si its +1/0 levels were on average 0.31 eV too low (28%), and its 0/−1 levels 0.13 eV too high (12%). On SiC those of a C adatom over a second-layer C, which may not be the measured centre, were 2.01 eV too high (62%). Against 46 measured levels of main-group defects in bulk crystals, placed in the middle of such stacks' channels, HSE06 gave a value for 43, and was 0.13 eV off on average (7% of the gap). That missed our marks, but beat predicting no change between like cases. Against 24 measured levels of transition metals placed likewise, HSE06 was 0.18 eV off on average (13% of the gap). That passed our check. Against 9 measured levels in insulators, which are less surely assigned, HSE06 gave a value for 7, and was 0.54 eV off on average (8% of the insulator's calculated gap), mostly too low. That missed our marks, but beat predicting no change between like cases. Against 36 measured valence offsets at insulators, HSE06 was 0.73 eV off on average (36% of their size), mostly too low. That missed our marks, but beat predicting no change between like cases. HSE06's isotropic hyperfine couplings were a median of 22% from 9 measured ones. That missed our marks, but beat predicting no change between like cases. A 4×4 k-mesh moved r²SCAN's formation energies of seven defects by up to 0.03 eV (about 1%) in a stack on Si that is 12 Å wide, and a Si vacancy's by 0.18 eV (about 5%) in one of 11 Å. The search for forms had one round unless the method says two, and it can miss a lower one, above all in a glass. After one round, a harder search put some charge over 0.1 eV lower in r²SCAN in 18 of 70 random defects, by 0.55 eV on average (19% of those formation energies) and up to 1.3. After two, a third round did so in 8 of 50 others, by 0.47 eV on average (23% of those formation energies) and up to 1.0. A state with fewer than two unpaired electrons had our DFT code's light search for lower electronic states, and its standard one lowered none of 180 such states. In 139 defects, VASP's r²SCAN levels on the same structures differed by 0.02 eV on average (0.8% of the first layer's HSE06 gap).", "notes": ["In HSE06 these atoms have left their sites in the clean stack, by up to 1.6 Å: in charge −2, O130. The energies and levels of such a charge include that rearrangement.", "In HSE06's charge 0 the added atom has displaced one of the stack's own, which leaves O130 as the interstitial. ", "The defect may have further levels in its own layer's wider gap, since a charge whose orbital lies in the bands of monolayer WS₂ can't be kept on it here.", "In charge −1 it lies 6.2 Å into the amorphous HfO₂ from interface 1, monolayer WS₂ under amorphous HfO₂.", "In charge −2 it lies 6.2 Å into the amorphous HfO₂ from interface 1, monolayer WS₂ under amorphous HfO₂."], "conventions": "Edges, levels and orbitals count from each functional's own valence edge of monolayer WS₂, where that layer comes nearest to the defect. A formation energy has the Fermi level there, and exchanges atoms with O₂ molecules. Atoms keep their numbers in the clean stack. The near atoms' places count from the defect's centre, with z across the layers. Each is at its periodic image nearest that, so a bond may cross the cell's edge. An IAO charge is an atom's charge in our DFT code's intrinsic atomic orbitals. A distortion leaves out any shift of the whole sheet against the film.", "band_edges_eV": {"HSE06": {"monolayer WS₂": {"valence": 0.0, "conduction": 2.07}, "amorphous HfO₂": {"valence": -1.3, "conduction": 4.26}}, "HISS": {"monolayer WS₂": {"valence": 0.0, "conduction": 2.15}, "amorphous HfO₂": {"valence": -1.74, "conduction": 4.61}}, "TASK": {"monolayer WS₂": {"valence": 0.0, "conduction": 1.78}, "amorphous HfO₂": {"valence": -0.74, "conduction": 4.57}}, "r²SCAN": {"monolayer WS₂": {"valence": 0.0, "conduction": 1.71}, "amorphous HfO₂": {"valence": -0.82, "conduction": 3.6}}}, "lowest held charges as the Fermi level rises through the gap of monolayer WS₂": {"HSE06": ["0", "−2"], "HISS": ["0", "−2"], "TASK": ["0", "−2"], "r²SCAN": ["0", "−2"]}, "charge_transition_levels": [{"charges": "0/−1", "eV": {"HSE06": 1.47, "HISS": 1.58, "TASK": 1.05, "r²SCAN": 0.94}, "against monolayer WS₂": {"in the gap": ["HSE06", "HISS", "TASK", "r²SCAN"]}, "in_HSE06": {"both_charges_can_be_the_lowest": false, "mass_weighted_distortion_angstrom_root_u": 22.7, "note": "The two charges differ in their bonds, so the distortion and any relaxation energy include that rebonding, which may have a barrier.", "from the edges of monolayer WS₂, eV": {"over_valence": 1.47, "under_conduction": 0.6}, "from the edges of amorphous HfO₂, eV": {"over_valence": 2.77, "under_conduction": 2.79}, "eV in a cell of twice the area": 1.43}}, {"charges": "0/−2", "eV": {"HSE06": 0.78, "HISS": 0.87, "TASK": 0.4, "r²SCAN": 0.41}, "against monolayer WS₂": {"in the gap": ["HSE06", "HISS", "TASK", "r²SCAN"]}, "in_HSE06": {"both_charges_can_be_the_lowest": true, "mass_weighted_distortion_angstrom_root_u": 25.1, "note": "The two charges differ in their bonds, so the distortion and any relaxation energy include that rebonding, which may have a barrier.", "from the edges of monolayer WS₂, eV": {"over_valence": 0.78, "under_conduction": 1.29}, "from the edges of amorphous HfO₂, eV": {"over_valence": 2.08, "under_conduction": 3.47}, "eV in a cell of twice the area": 0.84}}, {"charges": "−1/−2", "eV": {"HSE06": 0.1, "HISS": 0.16, "TASK": -0.26, "r²SCAN": -0.11}, "against monolayer WS₂": {"in the gap": ["HSE06", "HISS"], "under the valence edge": ["TASK", "r²SCAN"]}, "in_HSE06": {"both_charges_can_be_the_lowest": false, "note": "The two charges differ in their bonds, so the distortion and any relaxation energy include that rebonding, which may have a barrier.", "from the edges of monolayer WS₂, eV": {"over_valence": 0.1, "under_conduction": 1.97}, "from the edges of amorphous HfO₂, eV": {"over_valence": 1.39, "under_conduction": 4.16}, "at the fixed atoms of charge −1": {"vertical_level_eV": 2.34, "relaxation_energy_eV": 2.24}, "eV in a cell of twice the area": 0.24}}], "U = E(q+1) + E(q−1) − 2E(q), in eV, by q": {"−1": {"HSE06": -1.37, "HISS": -1.42, "TASK": -1.31, "r²SCAN": -1.05}}, "charge_states": [{"charge": "0", "formation_energy_eV": {"HSE06": 0.65, "HISS": 0.85, "r²SCAN": 0.49}, "in_HSE06": {"net_spin_moment_mu_B": 0, "atoms": [{"atom": "O199", "bonds_angstrom": {"Hf86": 1.933, "Hf72": 1.949}, "bond_angles_degrees": [136.3], "iao_charge": -0.72}, {"atom": "Hf86", "bonds_angstrom": {"O199": 1.933, "O129": 2.004, "O145": 2.061, "O118": 2.081, "O105": 2.091, "O116": 2.369}, "iao_charge": 1.51, "iao_charge_in_the_clean_stack": 1.51}, {"atom": "O130", "bonds_angstrom": {"O115": 1.444, "Hf72": 2.095, "Hf87": 2.192}, "bond_angles_degrees": [71.4, 102.3, 160.2], "iao_charge": -0.42, "iao_charge_in_the_clean_stack": -0.72}, {"atom": "Hf87", "bonds_angstrom": {"O181": 2.023, "O106": 2.084, "O109": 2.181, "O135": 2.185, "O154": 2.186, "O130": 2.192, "O152": 2.276}, "iao_charge": 1.59, "iao_charge_in_the_clean_stack": 1.59}, {"atom": "O115", "bonds_angstrom": {"O130": 1.444, "Hf72": 2.132, "Hf49": 2.231, "Hf50": 2.541}, "bond_angles_degrees": [68.7, 84.4, 112.8, 116.0, 128.7, 144.2], "iao_charge": -0.4, "iao_charge_in_the_clean_stack": -0.8}], "new_bonds_angstrom": {"Hf50–O115": 2.54, "Hf72–O199": 1.95, "Hf86–O199": 1.93, "Hf87–O130": 2.19, "O115–O130": 1.44}, "broken_bonds_angstrom": {"Hf86–O130": 4.27, "Hf87–O115": 2.87}, "largest_move_of_a_host_atom_angstrom": {"within 5 Å": 2.97, "beyond": 0.19}, "included_correction_for_periodic_images_eV": 0.0, "near_atoms_angstrom": {"O199": [0.0, 0.0, 0.0], "Hf86": [-0.5, -1.5, -1.12], "Hf72": [1.33, 0.34, 1.39], "O102": [2.61, -0.75, 0.16], "O105": [1.24, -1.11, -2.2], "O145": [-2.44, -1.41, -0.4], "O104": [2.28, 1.78, 0.07], "O185": [0.22, 1.92, 2.18], "Hf93": [2.56, 0.38, -1.57], "O129": [-1.4, -0.54, -2.63], "O130": [0.47, -0.73, 2.97], "O115": [1.43, -1.58, 2.31], "O118": [0.69, -3.06, -0.44], "O108": [-2.76, 1.62, -0.83], "O110": [1.39, 1.86, -2.43], "O119": [-2.85, -0.16, 1.79], "O106": [-1.01, -2.6, 2.03], "Hf50": [0.54, -3.8, 1.46], "O116": [-1.48, -3.4, -2.12], "Hf87": [-0.77, -2.17, 4.05], "O154": [-1.33, -0.13, 4.57], "O135": [-2.94, -2.01, 3.8], "O152": [0.73, -3.79, 3.49], "Hf49": [2.59, -2.84, 3.73], "O109": [1.1, -2.1, 5.16], "O181": [-1.52, -3.82, 4.97]}}, "change of HSE06's formation energy in a cell of twice the area, eV": 0.01, "higher_forms_without_the_electronic_search": {"HSE06": [{"eV_higher": 0.06, "net_spin_moment_mu_B": 0, "new_bonds_angstrom": {"Hf72–O199": 2.25, "Hf86–O199": 2.19, "Hf93–O199": 2.69, "O130–O199": 1.47}}], "r²SCAN": [{"eV_higher": 0.07, "net_spin_moment_mu_B": 0, "new_bonds_angstrom": {"Hf72–O199": 2.26, "Hf86–O199": 2.2, "Hf93–O199": 2.69, "O130–O199": 1.5}}, {"eV_higher": 0.34, "net_spin_moment_mu_B": 0, "new_bonds_angstrom": {"Hf67–O108": 2.52, "Hf83–O199": 2.14, "Hf91–O199": 2.11, "O108–O199": 1.5}, "broken_bonds_angstrom": {"Hf91–O108": 2.85}}, {"eV_higher": 0.4, "net_spin_moment_mu_B": 0, "new_bonds_angstrom": {"Hf52–O110": 2.41, "Hf52–O199": 2.29, "Hf93–O199": 2.43, "O130–O199": 1.49}, "broken_bonds_angstrom": {"Hf52–O143": 3.65, "Hf52–O174": 3.48}}, {"eV_higher": 0.57, "net_spin_moment_mu_B": 0, "new_bonds_angstrom": {"Hf52–O110": 2.37, "Hf52–O199": 2.21, "Hf58–O159": 2.5, "Hf63–O168": 2.46, "Hf93–O199": 2.48, "O130–O199": 1.49}, "broken_bonds_angstrom": {"Hf52–O143": 3.8, "Hf52–O168": 3.39, "Hf52–O174": 3.62}}]}}, {"charge": "−1", "formation_energy_eV": {"HSE06": 2.12, "HISS": 2.43, "r²SCAN": 1.42}, "in_HSE06": {"net_spin_moment_mu_B": 1, "atoms": [{"atom": "O199", "bonds_angstrom": {"Hf52": 2.094, "Hf86": 2.235, "Hf72": 2.336, "Hf93": 2.391}, "bond_angles_degrees": [84.2, 98.0, 101.8, 112.7, 117.7, 132.8], "iao_charge": -0.73}, {"atom": "O130", "bonds_angstrom": {"Hf72": 2.051, "Hf86": 2.07}, "bond_angles_degrees": [118.8], "iao_charge": -0.48, "iao_charge_in_the_clean_stack": -0.72}, {"atom": "Hf52", "bonds_angstrom": {"O95": 1.983, "O108": 2.069, "O159": 2.092, "O199": 2.094, "O186": 2.336, "O110": 2.402}, "iao_charge": 1.62, "iao_charge_in_the_clean_stack": 1.61}, {"atom": "O168", "bonds_angstrom": {"Hf58": 1.965, "Hf77": 1.973, "Hf63": 2.469}, "bond_angles_degrees": [91.2, 94.8, 158.8], "iao_charge": -0.74, "iao_charge_in_the_clean_stack": -0.77}, {"atom": "O174", "bonds_angstrom": {"Hf65": 2.08, "Hf67": 2.084, "Hf92": 2.148}, "bond_angles_degrees": [102.1, 106.2, 116.2], "iao_charge": -0.79, "iao_charge_in_the_clean_stack": -0.8}], "new_bonds_angstrom": {"Hf52–O110": 2.4, "Hf52–O199": 2.09, "Hf63–O168": 2.47, "Hf72–O199": 2.34, "Hf86–O199": 2.24, "Hf93–O199": 2.39}, "broken_bonds_angstrom": {"Hf52–O168": 3.5, "Hf52–O174": 3.76}, "largest_move_of_a_host_atom_angstrom": {"within 5 Å": 1.33, "beyond": 0.51}, "hirshfeld_spins": {"O130": 0.66, "O199": 0.2}, "hyperfine_couplings_MHz": [{"atom": "O130", "isotope": "O-17", "isotropic": -48.1, "principal_values": [-283.7, 68.8, 70.6]}, {"atom": "O199", "isotope": "O-17", "isotropic": -79.1, "principal_values": [-152.0, -43.0, -42.4]}, {"atom": "O106", "isotope": "O-17", "isotropic": -30.0, "principal_values": [-59.3, -15.5, -15.3]}, {"atom": "O115", "isotope": "O-17", "isotropic": -4.9, "principal_values": [-11.7, -1.6, -1.4]}], "localised_orbitals": [{"eV": 2.14, "spin": "down", "filling": 0.0, "share_on_the_near_atoms": 0.86, "largest_shares": {"O130": 0.58, "O199": 0.18}}], "included_correction_for_periodic_images_eV": 0.03, "near_atoms_angstrom": {"O199": [0.18, 0.54, -0.57], "O130": [-0.39, -0.86, 0.9], "Hf86": [-0.55, -1.52, -1.05], "Hf72": [1.28, 0.19, 1.46], "O102": [2.41, -0.87, 0.19], "Hf52": [-0.89, 2.16, -1.36], "O105": [1.18, -1.22, -2.2], "O185": [0.22, 1.82, 2.15], "Hf93": [2.37, 0.35, -1.51], "O104": [2.35, 1.71, 0.14], "O145": [-2.52, -1.48, -0.44], "O129": [-1.42, -0.45, -2.58], "O108": [-2.69, 1.33, -0.76], "O118": [0.65, -3.13, -0.46], "O110": [1.24, 1.92, -2.43], "O115": [1.2, -1.38, 2.8], "O119": [-2.95, -0.19, 1.76], "O106": [-1.05, -2.76, 2.04], "O159": [0.46, 3.57, -0.63], "O186": [-1.71, 3.2, 0.57], "O95": [-1.48, 2.58, -3.2], "Hf58": [0.03, -4.81, -1.6], "Hf92": [-3.63, -3.96, -1.73], "Hf63": [-1.25, -3.67, -4.29], "O174": [-3.29, 5.03, -1.0], "O168": [-0.82, 5.2, -3.09], "Hf65": [-2.83, 5.36, 1.0], "Hf77": [-0.97, 4.06, -4.69], "Hf67": [-5.05, 3.97, -1.38]}}, "change of HSE06's formation energy in a cell of twice the area, eV": -0.02, "higher_forms_without_the_electronic_search": {"HSE06": [{"eV_higher": 0.12, "net_spin_moment_mu_B": 1, "new_bonds_angstrom": {"Hf50–O115": 2.46, "Hf52–O110": 2.36, "Hf52–O199": 2.23, "Hf57–O130": 2.18, "Hf63–O168": 2.39, "Hf72–O199": 2.13, "Hf86–O199": 2.15, "Hf87–O130": 2.22, "Hf93–O199": 2.75}, "broken_bonds_angstrom": {"Hf50–O151": 3.1, "Hf52–O168": 3.62, "Hf52–O174": 3.77, "Hf57–O150": 3.09, "Hf86–O130": 4.19}}], "r²SCAN": [{"eV_higher": 0.14, "net_spin_moment_mu_B": 1, "new_bonds_angstrom": {"Hf50–O115": 2.45, "Hf52–O110": 2.37, "Hf52–O199": 2.22, "Hf57–O130": 2.19, "Hf63–O168": 2.41, "Hf72–O199": 2.13, "Hf86–O199": 2.16, "Hf87–O130": 2.21, "Hf93–O199": 2.76}, "broken_bonds_angstrom": {"Hf50–O151": 3.1, "Hf52–O143": 3.93, "Hf52–O168": 3.6, "Hf52–O174": 3.76, "Hf57–O150": 3.04, "Hf86–O130": 4.2}}]}}, {"charge": "−2", "formation_energy_eV": {"HSE06": 2.22, "HISS": 2.6, "r²SCAN": 1.31}, "in_HSE06": {"net_spin_moment_mu_B": 0, "atoms": [{"atom": "O199", "bonds_angstrom": {"Hf52": 2.059, "Hf72": 2.206, "Hf86": 2.391, "Hf93": 2.438}, "bond_angles_degrees": [85.5, 94.7, 98.4, 110.0, 121.5, 134.3], "iao_charge": -0.81}, {"atom": "Hf50", "bonds_angstrom": {"O106": 2.036, "O118": 2.09, "O152": 2.096, "O130": 2.144, "O179": 2.175, "O107": 2.207, "O134": 2.218}, "iao_charge": 1.5, "iao_charge_in_the_clean_stack": 1.5}, {"atom": "O151", "bonds_angstrom": {"Hf85": 1.996, "Hf71": 2.03, "Hf65": 2.251}, "bond_angles_degrees": [100.9, 114.5, 144.4], "iao_charge": -0.72, "iao_charge_in_the_clean_stack": -0.74}, {"atom": "Hf52", "bonds_angstrom": {"O95": 2.011, "O199": 2.059, "O108": 2.074, "O159": 2.142, "O186": 2.289, "O110": 2.358}, "iao_charge": 1.61, "iao_charge_in_the_clean_stack": 1.61}, {"atom": "O168", "bonds_angstrom": {"Hf77": 1.957, "Hf58": 1.992, "Hf63": 2.335}, "bond_angles_degrees": [97.0, 100.6, 156.8], "iao_charge": -0.74, "iao_charge_in_the_clean_stack": -0.77}, {"atom": "O174", "bonds_angstrom": {"Hf65": 2.086, "Hf67": 2.096, "Hf92": 2.129}, "bond_angles_degrees": [101.9, 105.4, 115.7], "iao_charge": -0.79, "iao_charge_in_the_clean_stack": -0.8}, {"atom": "Hf53", "bonds_angstrom": {"O183": 1.98, "O110": 1.988, "O124": 2.079, "O120": 2.13, "O157": 2.138}, "iao_charge": 1.58, "iao_charge_in_the_clean_stack": 1.6}, {"atom": "O155", "bonds_angstrom": {"H191": 0.966, "Hf70": 2.254, "Hf59": 2.301}, "bond_angles_degrees": [95.0, 104.7, 116.8], "iao_charge": -0.85, "iao_charge_in_the_clean_stack": -0.85}], "new_bonds_angstrom": {"Hf50–O130": 2.14, "Hf52–O110": 2.36, "Hf52–O199": 2.06, "Hf58–O159": 2.32, "Hf63–O168": 2.33, "Hf72–O199": 2.21, "Hf86–O199": 2.39, "Hf93–O199": 2.44}, "broken_bonds_angstrom": {"Hf50–O151": 3.29, "Hf52–O168": 3.62, "Hf52–O174": 3.77, "Hf53–O155": 3.04}, "largest_move_of_a_host_atom_angstrom": {"within 5 Å": 1.65, "beyond": 0.61}, "included_correction_for_periodic_images_eV": 0.13, "near_atoms_angstrom": {"O199": [0.1, 0.5, -0.54], "Hf72": [1.07, 0.06, 1.4], "O130": [0.09, -1.61, 0.74], "Hf86": [-0.49, -1.74, -1.15], "Hf52": [-0.89, 2.13, -1.31], "O102": [2.54, -0.74, 0.26], "O185": [0.13, 1.76, 2.14], "Hf93": [2.35, 0.37, -1.47], "O105": [1.25, -1.24, -2.18], "O104": [2.21, 1.82, 0.1], "O145": [-2.42, -1.49, -0.38], "O129": [-1.42, -0.58, -2.6], "O108": [-2.71, 1.3, -0.77], "O110": [1.18, 1.91, -2.43], "O119": [-2.87, -0.22, 1.8], "O115": [1.05, -1.32, 2.99], "O118": [0.87, -3.42, -0.68], "O186": [-1.7, 3.15, 0.57], "O159": [0.39, 3.75, -0.74], "O106": [-1.24, -2.89, 2.25], "Hf50": [0.43, -3.64, 1.35], "Hf71": [0.01, 3.89, 1.53], "O95": [-1.49, 2.57, -3.18], "O134": [2.6, -3.25, 1.53], "O157": [2.85, 0.02, -3.72], "O124": [0.5, 0.28, -4.66], "Hf53": [1.85, 1.82, -4.29], "O107": [-0.88, -5.13, 0.39], "O152": [0.66, -3.9, 3.42], "Hf58": [0.04, -5.07, -1.48], "Hf92": [-3.64, -4.02, -1.72], "O179": [1.39, 5.39, 1.27], "O151": [-1.37, 4.9, 2.62], "O120": [2.99, 3.43, -3.5], "Hf63": [-1.21, -3.74, -4.28], "O174": [-3.32, 4.99, -0.97], "O183": [0.72, 3.12, -5.26], "O168": [-0.77, 5.23, -3.17], "Hf65": [-2.91, 5.37, 1.04], "Hf77": [-0.97, 4.06, -4.72], "Hf67": [-5.09, 3.95, -1.35], "Hf85": [-0.86, 5.2, 4.53], "Hf59": [5.08, 3.69, -3.5], "O155": [4.76, 2.09, -5.13], "H191": [4.96, 2.68, -5.86], "Hf70": [6.31, 0.46, -5.27]}}, "change of HSE06's formation energy in a cell of twice the area, eV": 0.12, "higher_forms_without_the_electronic_search": {"HSE06": [{"eV_higher": 0.07, "net_spin_moment_mu_B": 0, "new_bonds_angstrom": {"Hf50–O130": 2.16, "Hf52–O110": 2.29, "Hf52–O199": 2.14, "Hf58–O159": 2.15, "Hf63–O168": 2.27, "Hf71–O104": 2.14, "Hf72–O199": 2.27, "Hf84–O180": 2.43, "Hf86–O199": 2.43, "Hf93–O199": 2.21}, "broken_bonds_angstrom": {"Hf50–O151": 3.14, "Hf52–O168": 3.72, "Hf52–O174": 3.73, "Hf53–O155": 3.09, "Hf59–O180": 3.46, "Hf71–O107": 2.98, "Hf79–O120": 3.32, "Hf93–O104": 2.95}}], "r²SCAN": [{"eV_higher": 0.09, "net_spin_moment_mu_B": 0, "new_bonds_angstrom": {"Hf50–O130": 2.16, "Hf52–O110": 2.3, "Hf52–O199": 2.14, "Hf58–O159": 2.16, "Hf63–O168": 2.28, "Hf71–O104": 2.14, "Hf72–O199": 2.28, "Hf84–O180": 2.44, "Hf86–O199": 2.41, "Hf93–O199": 2.22}, "broken_bonds_angstrom": {"Hf50–O151": 3.13, "Hf52–O143": 4.0, "Hf52–O168": 3.71, "Hf52–O174": 3.71, "Hf53–O155": 2.98, "Hf59–O180": 3.44, "Hf71–O107": 3.01, "Hf79–O120": 3.29, "Hf93–O104": 2.92}}, {"eV_higher": 0.38, "net_spin_moment_mu_B": 0, "new_bonds_angstrom": {"Hf52–O110": 2.4, "Hf52–O199": 2.07, "Hf69–O95": 2.62, "Hf72–O199": 2.52, "Hf86–O199": 2.13, "Hf93–O199": 2.27}, "broken_bonds_angstrom": {"Hf52–O143": 3.8, "Hf52–O174": 3.63, "Hf86–O116": 2.96}}, {"eV_higher": 0.45, "net_spin_moment_mu_B": 0, "new_bonds_angstrom": {"Hf50–O115": 2.41, "Hf50–O130": 2.28, "Hf55–O130": 2.42, "Hf58–O159": 2.44, "Hf72–O199": 2.03, "Hf80–O117": 2.62, "Hf86–O199": 2.09, "Hf93–O199": 2.16}, "broken_bonds_angstrom": {"Hf50–O151": 3.22}}]}}], "to_add_to_HSE06's_formation_energies_eV": {"with O from amorphous HfO₂ that is in equilibrium with the element Hf": 5.25}, "charges_tried_and_not_held": {"HSE06": {"+1": "a hole lay in the stack's own filled states, wholly or in part"}, "r²SCAN": {"+1": "a hole lay in the stack's own filled states, wholly or in part"}}, "agreement_of_the_functionals": {"formation_energies_of_one_sign": "3 of 3"}, "run_times": ["r²SCAN relaxation in our DFT code (198 atoms): 143 s on 16 vCPUs (AMD EPYC).", "search of the defect's forms with the learned potential PET-MAD, 2 runs (199 atoms): 523 to 612 s each on 16 vCPUs (AMD EPYC).", "r²SCAN single point with a search for lower states in our DFT code (198 atoms): 217 s on 16 vCPUs (AMD EPYC).", "r²SCAN rough single points on the proposed forms in our DFT code, 6 runs (199 atoms): 191 to 238 s each on 16 vCPUs (AMD EPYC 9755, Intel Xeon 6975P-C).", "r²SCAN relaxation in our DFT code, 22 runs (198 to 199 atoms): 14 to 31 s each on one H100.", "relaxations with a learned potential, and not DFT, 6 runs (199 atoms): 9 to 26 s each on one shared H100.", "r²SCAN single point with a search for lower states in our DFT code, 4 runs (199 atoms): 16 to 25 s each on one H100.", "HSE06 relaxation in our DFT code (198 atoms): 1,190 s on 16 vCPUs (AMD EPYC).", "HSE06 single point with a search for lower states in our DFT code (198 atoms): 57 s on one H200.", "HSE06 relaxation in our DFT code, 10 runs (199 to 397 atoms): 22 to 163 s each on one H100.", "HSE06 single point with a search for lower states in our DFT code, 4 runs (199 atoms): 51 to 450 s each on one H100.", "HISS single point with a search for lower states in our DFT code, 4 runs (198 to 199 atoms): 65 to 91 s each on one H100.", "TASK single point with a search for lower states in our DFT code, 3 runs (199 atoms): 16 to 26 s each on one H100.", "TASK single point with a search for lower states in our DFT code (198 atoms): 602 s on 16 vCPUs (AMD EPYC).", "HSE06 relaxation in our DFT code (396 atoms): 54 s on one H200."]}